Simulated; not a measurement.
{"reaction": "Si(iPr)(OMe)3 → SiH(OMe)3 + propene", "what": "β-Hydride elimination from iPr in isopropyltrimethoxysilane, in the gas", "ligands": {"iPr": "isopropyl", "OMe": "methoxo"}, "about": "Each species is calculated as one uncharged molecule in vacuum, in its lowest form found, whatever its form in a real solid, liquid or vapour. Molecules are chosen to fill series, and some have never been made.", "series": ["β-Hydride elimination from iPr in M(iPr)(OMe)3, in the gas", "β-Hydride elimination from X in Si(OMe)3X, in the gas", "β-Hydride elimination from iPr in Si(iPr)Z3, in the gas"], "method": {"program": "The DFT code, in Gaussian basis sets, with all electrons and scalar relativity (X2C).", "structures": "Shapes, conformers and spins were searched with the learned potential OrbMol-v2. The lowest few of each spin were then relaxed in PBE0-D3(BJ), which also gave the harmonic vibrations. That used x2c-TZVPPall on C and H, and the energies' basis on other atoms.", "energies": "Single points on those structures, each with a search for lower electronic states, in x2c-TZVPPall (quadruple zeta from K on) with added diffuse functions, and with no counterpoise correction. Open shells are unrestricted, and so is a singlet where that lowers it. Each species has the spin that is lowest in ωB97M-V, which is the main method. ωB97M(2) is a double hybrid.", "CCSD(T)": "On restricted Hartree–Fock orbitals, in x2c-TZVPPall, plus MP2's change on going to x2c-QZVPPall with added diffuse functions. Hf to Hg instead have cc-pwCVTZ-PP and cc-pwCVQZ-PP, with core potentials. The valence is correlated, with any shells just under it, and the rest is frozen. It isn't extrapolated to a complete basis.", "thermal_terms": "An ideal gas at 1 bar, of rigid rotors with PBE0-D3(BJ)'s unscaled harmonic vibrations. The entropy of modes under about 100 cm⁻¹ is damped by Grimme's formula. Only one conformer counts, so entropies and free energies of floppy molecules are rough. All the methods share these terms, and the spin–orbit shift.", "charges_and_bond_orders": "Intrinsic charges and spin populations come from the DFT code's own form of intrinsic atomic orbitals, and bond orders are Wiberg–Mayer indices in similar orbitals.", "spin_orbit_coupling": "Only degenerate radicals' first-order lowering is counted, from their PBE0 orbitals, or for a free atom from the DFT code's built-in PBE atom."}, "check_against_measurements": "This kind of step is unchecked, as the check had no such case. On 16 measured enthalpies of reductive elimination (of H2, CH4, SiH4 or a halogen, mostly from groups 13 and 14), ωB97M-V is off by a mean of 11 kJ/mol (3.7%), and passes the marks that were set beforehand.", "check_of_the_search": "Of 139 random reactions that were searched again, with 2.5 times the effort and other random starts, 0 of 263 species and 2 of 32 saddles came out over 4 kJ/mol lower. The largest fall in a barrier was 41 kJ/mol (13%). The reaction enthalpies moved by a mean of 0.1 kJ/mol (0.04%). That leaves out 1 whose repeat hadn't ended.", "products_less_reactants": {"enthalpy_at_298_K_kJ_per_mol": {"ωB97M-V": 123.7, "PBE0-D3(BJ)": 132.4, "r²SCAN-D4": 124.1, "ωB97M(2)": 122.2, "CCSD(T)": 118.1}, "agreement": "The 5 values agree on its sign. They span 14 kJ/mol, or 12% of ωB97M-V's.", "its_parts_kJ_per_mol": {"ωB97M-V electronic energy": 137.7, "spin–orbit shift": 0.0, "PBE0-D3(BJ) zero-point energy": -15.0, "heating to 298 K": 1.0}, "PBE0-D3(BJ)_entropy_at_298_K_J_per_mol_K": 180, "ωB97M-V_Gibbs_energy_at_1_bar_kJ_per_mol": {"298 K": 70, "500 K": 32, "700 K": -5}, "D3(BJ)_dispersion's_part_of_PBE0's_value_kJ_per_mol": 17.8}, "barrier": {"path": "One step, in the reactant's spin, in which a hydrogen moves from the ligand's β carbon to the centre, through a four-membered ring. No other mechanism was searched, and one may be faster.", "search": "It's the lowest found in 40 tries with the learned potential OrbMol-v2, refined in PBE0-D3(BJ). Only the potential's own saddle, which lies close by, was followed downhill to both sides.", "check_against_measurements": "This reaction counts as unchecked, as the check had too few cases like it. A check on 9 measured activation energies (of β-hydride elimination from alkyls of B, Al and Ga, and of the decay of SiH4, Si2H6 and GeH4) missed its marks, as only 5 gave a saddle in PBE0. With ωB97M-V added for such saddles, 9 of the same cases give one, and ωB97M-V is off by a mean of 10 kJ/mol (6.3%), and most on Si2H6, whose saddle lies under its products. Its changes between like molecules are 83% off, and too few are clear for a verdict.", "from_the_separate_reactants_to_the_saddle_without_tunnelling": {"enthalpy_at_298_K_kJ_per_mol": {"ωB97M-V": 344.8, "PBE0-D3(BJ)": 334.5, "r²SCAN-D4": 324.2, "ωB97M(2)": 349.8, "CCSD(T)": 349.9}, "agreement": "The 5 values agree on its sign. They span 26 kJ/mol, or 7% of ωB97M-V's.", "its_parts_kJ_per_mol": {"ωB97M-V electronic energy": 357.1, "spin–orbit shift": 0.0, "PBE0-D3(BJ) zero-point energy": -9.3, "heating to 298 K": -3.0}, "PBE0-D3(BJ)_entropy_at_298_K_J_per_mol_K": -22, "ωB97M-V_Gibbs_energy_at_1_bar_kJ_per_mol": {"298 K": 351, "500 K": 354, "700 K": 356}, "D3(BJ)_dispersion's_part_of_PBE0's_value_kJ_per_mol": -2.0}, "saddle_in_PBE0-D3(BJ)": {"imaginary_wavenumber_cm⁻¹": 617, "breaking": [{"bond": "C–H", "length_Å": 1.743, "order": 0.2}, {"bond": "Si–C", "length_Å": 2.159, "order": 0.34}], "forming": [{"bond": "Si–H", "length_Å": 1.594, "order": 0.48}], "moving_hydrogen's_intrinsic_charge_e": -0.18, "centre's_intrinsic_charge_e": 1.56, "atoms_Å": "Si 0.000 0.000 0.000; C -0.318 -1.990 0.994; C 0.189 -1.053 1.876; C -0.649 -0.390 2.930; H -1.366 -2.267 1.023; H 0.335 -2.682 0.481; H -0.648 -1.333 -0.586; H 1.265 -1.022 2.002; H -0.246 0.587 3.191; H -1.679 -0.247 2.595; H -0.678 -0.992 3.844; C -2.615 0.209 -0.846; O -1.472 0.731 -0.231; H -2.433 -0.783 -1.274; H -2.934 0.880 -1.647; H -3.427 0.131 -0.118; C 2.494 0.303 -1.057; O 1.268 -0.390 -0.987; H 2.353 1.344 -1.357; H 3.113 -0.201 -1.802; H 3.016 0.299 -0.097; C 0.074 2.526 1.112; O 0.703 1.338 0.718; H -0.334 3.068 0.253; H 0.819 3.157 1.604; H -0.750 2.353 1.810"}}, "rates": {"method": "Transition-state theory for this one path, with no tunnelling or recrossing. It's capped where the step or its reverse would outrun the collisions of hard spheres 5 Å across. It's the forward rate alone, in the high-pressure limit, so a small molecule at a reactor's pressure can be far slower, and a surface far faster. The rates aren't checked against measurements, and an error of 10 kJ/mol changes one 8-fold at 300 °C. The methods share their entropies, whose error can be tenfold too, and isn't in the spread.", "200 °C": {"log10_of_the_rate_per_s": {"ωB97M-V": -26.0, "PBE0-D3(BJ)": -24.9, "r²SCAN-D4": -23.8, "ωB97M(2)": -26.6, "CCSD(T)": -26.6}, "spread_across_methods_in_powers_of_ten": 2.8, "in_ωB97M-V": {"set_by": "the saddle", "ΔH_kJ_per_mol": 344, "log10_of_the_prefactor_of_exp(−ΔH/RT)_per_s": 11.9}}, "300 °C": {"log10_of_the_rate_per_s": {"ωB97M-V": -19.3, "PBE0-D3(BJ)": -18.3, "r²SCAN-D4": -17.4, "ωB97M(2)": -19.7, "CCSD(T)": -19.7}, "spread_across_methods_in_powers_of_ten": 2.3, "in_ωB97M-V": {"set_by": "the saddle", "ΔH_kJ_per_mol": 343, "log10_of_the_prefactor_of_exp(−ΔH/RT)_per_s": 12.0}}, "400 °C": {"log10_of_the_rate_per_s": {"ωB97M-V": -14.5, "PBE0-D3(BJ)": -13.7, "r²SCAN-D4": -12.9, "ωB97M(2)": -14.9, "CCSD(T)": -14.9}, "spread_across_methods_in_powers_of_ten": 2.0, "in_ωB97M-V": {"set_by": "the saddle", "ΔH_kJ_per_mol": 343, "log10_of_the_prefactor_of_exp(−ΔH/RT)_per_s": 12.2}}}, "species": [{"species": "Si(iPr)(OMe)3", "name": "isopropyltrimethoxysilane", "formula": "C6H16O3Si", "spin": "singlet", "starts_relaxed": {"by the learned potential": 32, "by DFT, until clearly higher": 3}, "in_PBE0-D3(BJ)": {"bonds_to_the_centre": [{"ligand": "iPr", "count": 1, "distances_Å": {"Si–C": 1.861}, "bond_order": 0.8, "relaxed_force_constant_N_per_m": 293, "ligand's_intrinsic_charge_e": -0.3}, {"ligand": "OMe", "count": 2, "distances_Å": {"Si–O": 1.631}, "bond_order": 0.78, "relaxed_force_constant_N_per_m": 474, "ligand's_intrinsic_charge_e": -0.46}, {"ligand": "OMe", "count": 1, "distances_Å": {"Si–O": 1.643}, "bond_order": 0.75, "relaxed_force_constant_N_per_m": 449, "ligand's_intrinsic_charge_e": -0.47}], "angles_degrees": {"C–Si–O": [106, 112, 114], "O–Si–O": [105, 108, 112]}, "centre's_charge_e": {"intrinsic": 1.68, "Bader": 3.16}, "dipole_moment_D": 1.16, "highest_filled_level_eV": -7.6, "orbital_gap_eV": 7.41, "zero_point_energy_kJ_per_mol": 584.6, "entropy_at_298_K_J_per_mol_K": 514, "strongest_harmonic_infrared_bands_[cm⁻¹,km/mol]": [[844, 122], [1147, 484], [1164, 136], [1217, 287], [3027, 162]], "atoms_Å": "Si 0.000 0.000 0.000; C -0.104 -2.771 0.375; C 0.336 -1.484 1.071; C -0.314 -1.347 2.447; H -1.188 -2.787 0.231; H 0.153 -3.648 0.977; H 0.359 -2.892 -0.607; H 1.425 -1.521 1.210; H 0.033 -0.454 2.969; H -1.401 -1.278 2.359; H -0.089 -2.216 3.072; C -2.296 -0.271 -1.439; O -1.581 0.225 -0.332; H -1.667 -0.325 -2.331; H -3.133 0.400 -1.637; H -2.694 -1.268 -1.229; C 2.116 -0.319 -1.624; O 0.731 -0.128 -1.466; H 2.361 -0.210 -2.681; H 2.421 -1.321 -1.302; H 2.694 0.417 -1.056; C 0.352 2.629 0.396; O 0.537 1.300 0.829; H 0.821 2.802 -0.577; H 0.813 3.293 1.128; H -0.711 2.874 0.318"}}, {"species": "SiH(OMe)3", "name": "trimethoxysilane", "formula": "C3H10O3Si", "spin": "singlet", "starts_relaxed": {"by the learned potential": 32, "by DFT, until clearly higher": 3}, "in_PBE0-D3(BJ)": {"bonds_to_the_centre": [{"ligand": "H", "count": 1, "distances_Å": {"Si–H": 1.477}, "bond_order": 0.85, "relaxed_force_constant_N_per_m": 290, "ligand's_intrinsic_charge_e": -0.2}, {"ligand": "OMe", "count": 2, "distances_Å": {"Si–O": 1.624}, "bond_order": 0.8, "relaxed_force_constant_N_per_m": 497, "ligand's_intrinsic_charge_e": -0.45}, {"ligand": "OMe", "count": 1, "distances_Å": {"Si–O": 1.636}, "bond_order": 0.75, "relaxed_force_constant_N_per_m": 469, "ligand's_intrinsic_charge_e": -0.47}], "angles_degrees": {"H–Si–O": [106, 110, 114], "O–Si–O": [106, 108, 113]}, "centre's_charge_e": {"intrinsic": 1.57, "Bader": 3.15}, "dipole_moment_D": 1.27, "highest_filled_level_eV": -8.22, "orbital_gap_eV": 8.08, "zero_point_energy_kJ_per_mol": 360.3, "entropy_at_298_K_J_per_mol_K": 430, "strongest_harmonic_infrared_bands_[cm⁻¹,km/mol]": [[875, 225], [897, 215], [1148, 541], [1218, 302], [3023, 134]], "atoms_Å": "Si 0.000 0.000 0.000; H 0.276 -0.875 -1.157; C 1.457 1.952 1.131; O 1.268 1.010 0.096; H 0.607 2.637 1.208; H 2.352 2.531 0.902; H 1.593 1.454 2.094; C -1.751 1.474 -1.395; O -1.428 0.768 -0.219; H -1.520 0.891 -2.294; H -1.207 2.421 -1.449; H -2.820 1.685 -1.387; C -1.235 -1.589 1.790; O -0.129 -0.802 1.408; H -1.082 -1.913 2.819; H -1.325 -2.478 1.158; H -2.165 -1.020 1.731"}}, {"species": "propene", "name": "propene", "formula": "C3H6", "smiles": "C=CC", "spin": "singlet"}], "run_times": ["search over shapes, conformers and spins, with the learned potential OrbMol-v2, 3 runs (9 to 26 atoms): 18 to 191 s each on 4 vCPUs (AMD EPYC).", "PBE0-D3(BJ) relaxations and vibrations, in the DFT code, 2 runs (17 to 26 atoms): 52 to 212 s each on 8 vCPUs (AMD EPYC).", "single points in four functionals, with PBE0's charges and bond orders, in the DFT code, 3 runs (17 to 26 atoms): 43 to 180 s each on 8 vCPUs (AMD EPYC).", "PBE0-D3(BJ) relaxations and vibrations, in the DFT code (9 atoms): 12 s on 4 vCPUs (AMD EPYC).", "single points in four functionals, with PBE0's charges and bond orders, in the DFT code (9 atoms): 27 s on 4 vCPUs (AMD EPYC).", "CCSD(T) in a triple-zeta basis, and MP2 in a quadruple-zeta one, in the DFT code, 2 runs (26 atoms): 27 to 29 s each on one H200.", "CCSD(T) in a triple-zeta basis, and MP2 in a quadruple-zeta one, in the DFT code (17 atoms): 108 s on 16 vCPUs (AMD EPYC).", "CCSD(T) in a triple-zeta basis, and MP2 in a quadruple-zeta one, in the DFT code (9 atoms): 7 s on 8 vCPUs (AMD EPYC).", "search for the saddle point, with the learned potential OrbMol-v2 (26 atoms): 991 s on 4 vCPUs (AMD EPYC).", "PBE0-D3(BJ) saddle search and vibrations, in the DFT code (26 atoms): 173 s on 8 vCPUs (AMD EPYC)."]}